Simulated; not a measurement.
{"formula": "BaLa14Y", "space_group": "Amm2", "property": "magnetic ground state among collinear orders", "method": {"name": "r²SCAN", "program": "dft", "known_error": "On metals with no moment on V to Ni or in an f shell in our tests, it told rightly whether a magnet has a net moment or is an antiferromagnet in 4 of 7, gave moments to 7 of 18 that have no magnetic order, and made weak magnets' moments several times too large. Its competing phases and elements may have used any of our builds. Put on one zero, their energies agreed within 0.13 meV per atom in nine of ten, but about one magnetic run in fifty ended in another state."}, "notes": ["The moments are spins alone, and a site's is that within a sphere whose radius is about 0.4 of its atom's shortest bond.", "A label such as La3 counts that element's sites, in the structure's order.", "r²SCAN can give a metal moments that are too large, or that the real one lacks, and can choose the wrong order."], "caution": "Some of these results are doubtful; see the notes after them.", "values": {"magnetic_order": "antiferromagnetic", "kind_of_order_is_decided_in_this_method": true, "net_moment_μB_per_formula_unit": 0.0, "site_moments_μB": {"La3": [0.07, -0.07]}, "list_of_orders": [{"order": "the ground state's order (spins opposed in all of the La3–La3 pairs at 6.06 Å and all at 6.23 Å)", "energy_meV_per_magnetic_atom": -130}, {"order": "spins opposed in none of the La4–La7 pairs at 3.77 Å, all of the La3–La3 pairs at 6.06 Å and none at 6.23 Å (0.2 to 0.5 μB on only 6/7 of the La)", "energy_meV_per_magnetic_atom": -111}, {"order": "weak moments", "energy_meV_per_magnetic_atom": -90}, {"order": "parallel spins on La1, La2, La3, La4, La6 and La7 with Y opposed (0.2 μB on only 6/7 of the La and 0.1 μB on Y)", "energy_meV_per_magnetic_atom": 0}]}, "structure": {"cell": {"a": 12.185, "b": 7.708, "c": 13.306}, "sites": [["Ba", "2a", 0, 0, 0], ["La", "2b", 0.5, 0, -0.0002], ["La", "2b", 0.5, 0, 0.5009], ["La", "4c", 0.2475, 0, 0.6655], ["La", "4c", 0.2549, 0, 0.1711], ["La", "4d", 0, 0.2495, 0.2466], ["La", "4e", 0.5, 0.2485, 0.7502], ["La", "8f", 0.2524, 0.2417, 0.4149], ["Y", "2a", 0, 0, 0.4989]], "relaxed_in": "r²SCAN", "starting_structure": "a calculated one from the Alexandria database"}, "ground_state": {"method": "r²SCAN", "program": "dft", "energy_above_hull_meV_per_atom": 38}, "notes_on_the_results": {"notes": ["By their coarse meshes of k-points, the list's energies can be several meV off.", "Spins are opposed in all of the La3–La3 pairs at 6.03 Å and in all at 6.15 Å. The spins form alternating (100) layers, 6.2 Å apart.", "This is the lowest state found from 44 collinear starts. The list's distances and energies, per magnetic atom, are from rougher runs with fewer k-points, on the structure relaxed from parallel spins. With the two compared states relaxed and with the full k-points, this state lies 40 meV per magnetic atom below the state with weak moments. The list leaves out further states, from +4.5 up. The atoms that count as magnetic here are 1/7 of the La."]}}